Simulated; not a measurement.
{"material": "amorphous Y₀.₇Si₀.₃O₁.₆₅ on GaN", "family": "amorphous insulators on GaN and silicon carbide", "design": {"channel": "GaN", "host": "Y", "guest": "Si", "share": 0.3, "nitrogen": 0}, "what": "one cell of amorphous Y₀.₇Si₀.₃O₁.₆₅", "formula": "Y28O66Si12", "method": "Quenched from the melt with the learned potential PET-MAD, which also gave the vibrations, and relaxed with its cell in r²SCAN (our DFT code). The gap with vibrations is from one snapshot, so its difference from the gap at rest is noisy. A gap is at Γ. It passes over one filled level for every 20 anions, and up to as many empty ones that are spread over fewer than ten atoms. The optical permittivity is from r²SCAN in VASP.", "check_against_measurements": {"summary": "Barriers for holes were compared with 18 photoemission values from three groups, mostly of simple oxides on GaN. A change of insulator within one group's values was 0.63 eV off, against 1.03 eV for predicting no change, but among the metal oxides alone it was hardly better than predicting no change. Barriers for electrons failed the same check (1.6 eV off, no better than no change), and oxynitrides, the interface's own dipole and the other properties are unchecked.", "properties": {"barrier for holes": {"bar": "missed, with an error in a change of 0.63 eV, where 0.5 was allowed and predicting no change gives 1.03", "least_change_taken_as_resolved": "0.65 eV"}}, "failed": {"barrier for electrons": "an error in a change of 1.63 eV, against a bar of 0.50 and 1.60 for predicting no change"}}, "known_limit": "Against 12 measured cases on GaN and SiC, ten of this method's conduction edges were within about 0.8 eV, as often high as low. MgO's was about 3 eV too low, and that of an oxide of Al and Ti 1.5 eV too high. So a change in the barrier for electrons between insulators was no better than predicting none.", "caveats": ["By our own rule, a cell is partly crystallised if its cations' strongest Bragg peak is over half a perfect crystal's. Glassy ones have 0.15 to 0.4 of it, and some lie between.", "The hybrid's gaps of these glasses can miss those of real films by about 2 eV either way. Silica's is 9.9 eV against a measured 8.9 (Afanas'ev and Stesmans, 2000), and MgO's barriers on GaN are 2.3 eV for holes and 0.1 for electrons, against a measured 1.2 and 2.8 (Supardan and colleagues, 2019)."], "quench_ps": 13.8, "partly_crystallised": false, "density_g_cm3": 4.32, "optical_permittivity_zz": 3.303, "gap_ev": {"r2scan": 4.631, "hse06": 5.645, "dielectric_dependent_pbe0": 6.87, "dielectric_dependent_pbe0_with_vibrations": 6.769}, "cations": {"Si": {"anions_around": 4.0, "median_bond_angstrom": 1.632}, "Y": {"anions_around": 6.714, "median_bond_angstrom": 2.325}}, "largest_force_left_ev_angstrom": 0.03, "structure_from_learned_potential": {"lattice_angstrom": [[11.46, 0.0, 0.0], [0.0, 11.46, 0.0], [0.0, 0.0, 11.46]], "sites_fractional": [["Si", 0.8062, 0.2184, 0.4771], ["O", 0.0734, 0.4575, 0.1537], ["O", 0.1637, 0.5961, 0.9956], ["Si", 0.9497, 0.3556, 0.9346], ["Y", 0.3292, 0.0092, 0.2968], ["O", 0.0717, 0.3854, 0.8655], ["O", 0.5226, 0.243, 0.1019], ["Y", 0.8086, 0.4834, 0.4727], ["O", 0.6414, 0.1506, 0.9423], ["O", 0.5184, 0.3287, 0.4815], ["O", 0.3158, 0.7092, 0.387], ["O", 0.9922, 0.6926, 0.1075], ["O", 0.7501, 0.7548, 0.0109], ["O", 0.8832, 0.1012, 0.4584], ["Y", 0.4029, 0.9621, 0.6433], ["Si", 0.9296, 0.9083, 0.7824], ["Y", 0.9987, 0.3618, 0.6813], ["O", 0.8951, 0.4637, 0.0073], ["Si", 0.6462, 0.7067, 0.9229], ["Y", 0.5674, 0.0484, 0.1246], ["O", 0.2756, 0.2106, 0.9472], ["Si", 0.5628, 0.2294, 0.574], ["Y", 0.8907, 0.6417, 0.9364], ["Y", 0.6319, 0.9825, 0.8284], ["O", 0.5932, 0.9368, 0.6351], ["O", 0.3426, 0.3517, 0.7302], ["O", 0.6018, 0.3787, 0.9482], ["Y", 0.5122, 0.5059, 0.5609], ["O", 0.6361, 0.7877, 0.8074], ["O", 0.0916, 0.6835, 0.6379], ["O", 0.2835, 0.2381, 0.3704], ["O", 0.3017, 0.4744, 0.4939], ["Y", 0.6993, 0.4276, 0.7814], ["Y", 0.4729, 0.5098, 0.0741], ["O", 0.1107, 0.2678, 0.5678], ["Y", 0.5149, 0.742, 0.3669], ["O", 0.5856, 0.4396, 0.2142], ["O", 0.8691, 0.6834, 0.5437], ["O", 0.9066, 0.8531, 0.2914], ["Y", 0.2962, 0.2653, 0.5637], ["Si", 0.092, 0.5945, 0.1178], ["O", 0.9923, 0.4988, 0.54], ["Si", 0.1446, 0.9559, 0.633], ["Y", 0.1893, 0.4096, 0.3241], ["Y", 0.8992, 0.3601, 0.1977], ["Y", 0.5895, 0.9991, 0.4368], ["O", 0.2381, 0.849, 0.6672], ["Y", 0.0739, 0.1422, 0.4212], ["O", 0.1663, 0.6229, 0.2415], ["O", 0.2318, 0.0662, 0.609], ["Y", 0.202, 0.3704, 0.0125], ["Y", 0.2704, 0.6574, 0.5639], ["Si", 0.6655, 0.5423, 0.2695], ["O", 0.3944, 0.66, 0.1816], ["Y", 0.4604, 0.2944, 0.2848], ["O", 0.0556, 0.976, 0.7462], ["O", 0.8447, 0.9913, 0.8613], ["O", 0.2528, 0.8318, 0.2019], ["O", 0.5632, 0.9142, 0.9906], ["O", 0.4428, 0.0545, 0.8093], ["O", 0.9822, 0.7924, 0.8499], ["O", 0.6222, 0.5608, 0.4047], ["O", 0.4581, 0.1358, 0.5677], ["O", 0.5043, 0.5063, 0.7543], ["O", 0.633, 0.6649, 0.2117], ["O", 0.1412, 0.0234, 0.2928], ["O", 0.2874, 0.5868, 0.7511], ["O", 0.6765, 0.1641, 0.5152], ["O", 0.9886, 0.2582, 0.0322], ["Y", 0.8736, 0.0942, 0.0199], ["O", 0.7918, 0.3054, 0.3675], ["O", 0.9276, 0.5587, 0.746], ["Y", 0.8904, 0.8789, 0.4766], ["Y", 0.2251, 0.032, 0.9721], ["O", 0.0668, 0.9382, 0.5177], ["O", 0.0464, 0.0018, 0.0443], ["O", 0.0377, 0.2962, 0.3159], ["O", 0.5517, 0.8875, 0.242], ["O", 0.7146, 0.5904, 0.8764], ["O", 0.8047, 0.5173, 0.2743], ["O", 0.7631, 0.2622, 0.0958], ["O", 0.2707, 0.8489, 0.9293], ["O", 0.4816, 0.6937, 0.5603], ["O", 0.6938, 0.5292, 0.6187], ["Si", 0.6422, 0.2684, 0.0266], ["Y", 0.7427, 0.8269, 0.1923], ["O", 0.3608, 0.4475, 0.9296], ["O", 0.5022, 0.1134, 0.3035], ["O", 0.4204, 0.9202, 0.446], ["O", 0.5877, 0.2766, 0.7031], ["Y", 0.1704, 0.7254, 0.8335], ["O", 0.7589, 0.0081, 0.1401], ["Y", 0.676, 0.7519, 0.6243], ["Si", 0.2812, 0.7039, 0.253], ["Y", 0.4147, 0.8228, 0.0537], ["Si", 0.3715, 0.4794, 0.7906], ["O", 0.3241, 0.4024, 0.1786], ["O", 0.5208, 0.6711, 0.9781], ["O", 0.3631, 0.0137, 0.1051], ["O", 0.8614, 0.3142, 0.8314], ["Si", 0.9697, 0.6163, 0.6217], ["O", 0.8497, 0.8754, 0.6701], ["O", 0.8385, 0.3101, 0.5823], ["Y", 0.4467, 0.2325, 0.8625], ["Y", 0.0595, 0.885, 0.1897], ["O", 0.6913, 0.8328, 0.4376]]}, "structure_after_r2scan": {"lattice_angstrom": [[11.266, 0.111, 0.118], [0.111, 11.593, -0.11], [0.118, -0.11, 11.43]], "sites_fractional": [["Si", 0.811, 0.2206, 0.482], ["O", 0.0709, 0.4813, 0.1783], ["O", 0.1094, 0.6171, 0.9926], ["Si", 0.9523, 0.3553, 0.9368], ["Y", 0.3397, 0.0198, 0.3004], ["O", 0.0762, 0.3878, 0.8685], ["O", 0.5249, 0.2386, 0.1037], ["Y", 0.8105, 0.4818, 0.4722], ["O", 0.6421, 0.149, 0.9365], ["O", 0.5187, 0.3262, 0.4889], ["O", 0.3099, 0.6793, 0.3772], ["O", 0.9318, 0.683, 0.1221], ["O", 0.7465, 0.7545, 0.9947], ["O", 0.8931, 0.1056, 0.4646], ["Y", 0.4024, 0.9644, 0.6448], ["Si", 0.9263, 0.9035, 0.7775], ["Y", 0.0044, 0.3693, 0.6841], ["O", 0.8932, 0.4607, 0.0136], ["Si", 0.6441, 0.7019, 0.9113], ["Y", 0.581, 0.044, 0.1246], ["O", 0.2792, 0.2184, 0.9651], ["Si", 0.564, 0.2265, 0.5776], ["Y", 0.8929, 0.6349, 0.9304], ["Y", 0.638, 0.978, 0.8259], ["O", 0.5941, 0.9383, 0.6345], ["O", 0.3313, 0.3485, 0.7423], ["O", 0.6033, 0.3752, 0.9511], ["Y", 0.5081, 0.5069, 0.5606], ["O", 0.6261, 0.7828, 0.799], ["O", 0.0889, 0.692, 0.6291], ["O", 0.29, 0.2361, 0.3746], ["O", 0.3059, 0.47, 0.5056], ["Y", 0.6965, 0.4203, 0.7771], ["Y", 0.4757, 0.5113, 0.0722], ["O", 0.1164, 0.2785, 0.5624], ["Y", 0.5141, 0.7475, 0.3656], ["O", 0.585, 0.4383, 0.2153], ["O", 0.8676, 0.6766, 0.5373], ["O", 0.9171, 0.8628, 0.2899], ["Y", 0.3027, 0.2688, 0.568], ["Si", 0.0555, 0.6116, 0.1266], ["O", 0.0038, 0.4987, 0.5282], ["Si", 0.144, 0.9495, 0.624], ["Y", 0.1872, 0.4065, 0.343], ["Y", 0.9011, 0.3568, 0.2], ["Y", 0.5983, 0.9977, 0.4391], ["O", 0.2419, 0.8496, 0.6665], ["Y", 0.0817, 0.1437, 0.4261], ["O", 0.1333, 0.6884, 0.2215], ["O", 0.2247, 0.0625, 0.5971], ["Y", 0.1968, 0.3719, 0.03], ["Y", 0.2719, 0.6611, 0.5647], ["Si", 0.6636, 0.541, 0.2696], ["O", 0.3688, 0.6526, 0.1573], ["Y", 0.465, 0.2942, 0.2852], ["O", 0.0493, 0.9709, 0.7348], ["O", 0.8441, 0.9914, 0.8587], ["O", 0.2808, 0.8458, 0.2253], ["O", 0.5632, 0.9184, 0.9837], ["O", 0.4211, 0.0561, 0.8167], ["O", 0.978, 0.7919, 0.8476], ["O", 0.6181, 0.564, 0.4049], ["O", 0.4598, 0.1333, 0.5692], ["O", 0.497, 0.4974, 0.7556], ["O", 0.63, 0.6596, 0.2068], ["O", 0.1489, 0.0352, 0.2889], ["O", 0.2793, 0.5859, 0.7519], ["O", 0.682, 0.1623, 0.5192], ["O", 0.9979, 0.2624, 0.0347], ["Y", 0.8867, 0.0896, 0.0178], ["O", 0.7935, 0.3029, 0.3709], ["O", 0.9347, 0.5568, 0.7357], ["Y", 0.8956, 0.8679, 0.4735], ["Y", 0.2461, 0.0359, 0.9692], ["O", 0.0742, 0.9228, 0.5061], ["O", 0.0603, 0.0033, 0.0413], ["O", 0.0427, 0.2925, 0.3135], ["O", 0.5589, 0.8826, 0.234], ["O", 0.7155, 0.5853, 0.8651], ["O", 0.8043, 0.513, 0.2773], ["O", 0.7666, 0.253, 0.0951], ["O", 0.2716, 0.8441, 0.9423], ["O", 0.4762, 0.6958, 0.5602], ["O", 0.6909, 0.5265, 0.6178], ["Si", 0.6449, 0.2635, 0.0253], ["Y", 0.7632, 0.8109, 0.1803], ["O", 0.3476, 0.4592, 0.9375], ["O", 0.5167, 0.1135, 0.3068], ["O", 0.4271, 0.9178, 0.4444], ["O", 0.585, 0.2697, 0.7088], ["Y", 0.169, 0.7307, 0.8401], ["O", 0.7734, 0.9938, 0.1292], ["Y", 0.6746, 0.7466, 0.6184], ["Si", 0.2729, 0.7093, 0.2474], ["Y", 0.4227, 0.8237, 0.061], ["Si", 0.3607, 0.4777, 0.7956], ["O", 0.3204, 0.4012, 0.1905], ["O", 0.5205, 0.669, 0.975], ["O", 0.3718, 0.0178, 0.1082], ["O", 0.8656, 0.3142, 0.8328], ["Si", 0.9746, 0.6148, 0.6118], ["O", 0.8435, 0.8689, 0.6686], ["O", 0.8401, 0.3151, 0.5863], ["Y", 0.4455, 0.233, 0.8683], ["Y", 0.0771, 0.8969, 0.194], ["O", 0.6926, 0.8273, 0.4355]]}, "run_times": ["r²SCAN and HSE06 on the channel's crystal in our DFT code (4 atoms): 11 s on 16 vCPUs (Intel Xeon).", "melt, quench and vibrations of the glass with PET-MAD, 6 runs (106 atoms): 1,943 to 2,225 s each on 4 vCPUs (AMD EPYC).", "r²SCAN relaxation of the glass in our DFT code, 6 runs (106 atoms): 108 to 1,017 s each on 16 vCPUs (AMD EPYC, Intel Xeon).", "levels of the glass in our DFT code, once with HSE06 and twice with dielectric-dependent PBE0, 6 runs (106 atoms): 289 to 596 s each on 16 vCPUs (AMD EPYC, Intel Xeon).", "melt and quench of the insulator on the channel with PET-MAD, 10 runs (283 atoms): 672 to 2,338 s each on 16 vCPUs (AMD EPYC, Intel Xeon).", "r²SCAN relaxation of the stack in our DFT code, 10 runs (373 atoms): 312 to 608 s each on 16 vCPUs (AMD EPYC, Intel Xeon)."]}